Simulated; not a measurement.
{"material": "amorphous Ti₀.₆Al₀.₄O₁.₈ on monolayer MoS₂", "family": "amorphous insulators on monolayer channels", "design": {"channel": "MoS2", "host": "Ti", "guest": "Al", "share": 0.4, "nitrogen": 0}, "what": "one periodic stack of amorphous Ti₀.₆Al₀.₄O₁.₈ and monolayer MoS₂, with two interfaces", "formula": "Al18Mo12Ti27H8O85S24", "method": "A stack is periodic, with one perfect trigonal prismatic sheet of 12 formula units between the two faces of a film of the insulator. The film was melted and quenched alone by the learned potential PET-MAD, with every mass set to 25 u, and four hydrogens on each face, which extra anions balance (two H₂O in an oxide). Restraints kept it within 21 Å, the anions apart, and each hydrogen on an anion near its face. That potential, with D3's dispersion, laid the sheet on the film and set the stack's height. Then r²SCAN+rVV10 relaxed its atoms for up to about eight steps at Γ, and r²SCAN at one other k-point lined up the sheet and the film's middle by the potentials at their atoms. The insulator's edges are medians over 6 cells of the glass alone, which PET-MAD quenched and r²SCAN relaxed. They are from PBE0 with 1/ε∞ of exact exchange, in one snapshot of PET-MAD's zero-point and 300 K vibrations. The sheet is cut from the 2H crystal, as r²SCAN+rVV10 relaxes that. Its edges are the free sheet's in HSE06, each moved as spin–orbit coupling moves r²SCAN's. The code is our DFT code, but for the crystal, the spin–orbit shifts and the glass's ε∞, which are VASP's.", "check_against_measurements": {"summary": "This method failed its check, against 20 barriers for holes by photoemission on MoS₂ and WS₂ of one or more layers. A change of insulator was 1.31 eV off (root mean square), where 0.5 was allowed and predicting no change gives 1.28. The values were 1.0 eV off, and the worst, one each of TiO₂ and ZnO, 2.5 eV. Three changes of channel on silica were 0.95 eV off, against 0.57. Six conduction edges by internal photoemission were from 0.4 eV too low to 1.4 eV too high. These figures are from before hydrogen was tethered to the anions in the melt. The channel's gap, which the barrier for electrons subtracts, is unchecked, as are the density, the permittivity and the bonds.", "properties": {}}, "caveats": ["The barriers rest on the dipoles of the film's faces, which the potential and the assumed amount of hydrogen set, and the standard errors leave that out. The potential feels no long-range field, and nothing keeps a film unpolarised. So a stack's barriers are for the film's middle, between faces whose own can differ by 2 eV. An insulator that is grown on a sheet may meet it quite differently, and its screening of the sheet's gap isn't included.", "A stack has a gap if r²SCAN gives it over 0.3 eV at its one k-point. The others are averaged in, and the mean is unsound if they are the majority.", "By our own rule, a cell is partly crystallised if its cations' strongest Bragg peak is over half a perfect crystal's. Glassy ones have 0.15 to 0.4 of it, and some lie between.", "The hybrid's gaps of these glasses can miss those of real films by about 2 eV either way. Silica's is 9.9 eV against a measured 8.9 (Afanas'ev and Stesmans, 2000).", "The quick quench leaves defects in some films, such as molecules of water, or silicon with under four anions."], "against_photoemission": "This very pair wasn't compared. In the check's TiO₂ on monolayer MoS₂, the barrier for holes is within 0.1 eV of one group's measured value. In the check's TiO₂ on multilayer MoS₂, the barrier for holes is 2.49 eV above one group's measured value. Those two groups' measurements conflict by about 2.5 eV, once the calculated change with thickness is allowed for. This design may miss by another amount.", "this_stack": {"electron_barrier_ev": -0.007, "hole_barrier_ev": 3.264, "r2scan_gap_at_one_k_point_ev": 1.188}, "mean_of_all_stacks": {"electron_barrier_ev": 0.74, "hole_barrier_ev": 2.517, "percent_with_a_gap": 100.0}, "partly_crystallised": false, "strongest_bragg_peak_of_the_cations": 0.249, "closest_pair_across_without_hydrogen": {"atoms": "S–O", "angstrom": 2.85}, "hydrogens_on_no_anion": 0, "quench_ps": 14.7, "structure_from_learned_potential": {"lattice_angstrom": [[11.0, 0.0, 0.0], [-5.5, 9.526, 0.0], [0.0, 0.0, 26.385]], "sites_fractional": [["Mo", 0.1594, 0.6587, 0.0553], ["S", 0.8267, 0.3255, 0.996], ["S", 0.825, 0.326, 0.1137], ["Mo", 0.3261, 0.9925, 0.0557], ["S", 0.9938, 0.6587, 0.996], ["S", 0.9921, 0.6585, 0.1139], ["Mo", 0.1594, 0.1576, 0.0554], ["S", 0.8261, 0.8237, 0.996], ["S", 0.8258, 0.8247, 0.1135], ["Mo", 0.3251, 0.4897, 0.0555], ["S", 0.9935, 0.1589, 0.9964], ["S", 0.9913, 0.1571, 0.114], ["Mo", 0.4916, 0.8238, 0.0545], ["S", 0.1587, 0.4906, 0.9969], ["S", 0.1589, 0.4916, 0.1145], ["Mo", 0.4927, 0.3244, 0.0552], ["S", 0.16, 0.9918, 0.9964], ["S", 0.1586, 0.9913, 0.1143], ["Mo", 0.6592, 0.6566, 0.0548], ["S", 0.3256, 0.3241, 0.9965], ["S", 0.326, 0.3238, 0.1143], ["Mo", 0.8256, 0.9907, 0.0545], ["S", 0.4907, 0.6554, 0.9964], ["S", 0.493, 0.6582, 0.1137], ["Mo", 0.659, 0.1585, 0.0548], ["S", 0.3255, 0.8268, 0.9968], ["S", 0.3269, 0.8257, 0.1142], ["Mo", 0.826, 0.492, 0.0547], ["S", 0.4919, 0.158, 0.9962], ["S", 0.4938, 0.159, 0.1143], ["Mo", 0.9932, 0.8248, 0.0549], ["S", 0.6586, 0.4903, 0.9958], ["S", 0.6596, 0.4911, 0.1138], ["Mo", 0.9919, 0.3245, 0.0555], ["S", 0.6588, 0.9913, 0.9958], ["S", 0.6582, 0.9899, 0.1125], ["O", 0.1028, 0.6103, 0.3253], ["Ti", 0.2563, 0.7055, 0.3653], ["Ti", 0.8463, 0.5237, 0.5066], ["O", 0.733, 0.5951, 0.6732], ["O", 0.3353, 0.5766, 0.3694], ["Al", 0.1755, 0.3495, 0.6065], ["Ti", 0.6348, 0.3134, 0.432], ["O", 0.4454, 0.7246, 0.5929], ["O", 0.1958, 0.429, 0.2742], ["Al", 0.3234, 0.4455, 0.3211], ["Ti", 0.3246, 0.1425, 0.4623], ["Ti", 0.9761, 0.8819, 0.7159], ["O", 0.166, 0.6001, 0.4246], ["O", 0.7623, 0.5572, 0.5751], ["Ti", 0.5034, 0.4954, 0.4628], ["O", 0.9588, 0.1579, 0.3149], ["O", 0.1804, 0.2307, 0.6508], ["Al", 0.6199, 0.1206, 0.523], ["Ti", 0.8081, 0.5073, 0.7226], ["Al", 0.8937, 0.2726, 0.5605], ["Ti", 0.3499, 0.2304, 0.6244], ["O", 0.943, 0.8181, 0.5572], ["O", 0.385, 0.2973, 0.7864], ["O", 0.4695, 0.0219, 0.6591], ["O", 0.6691, 0.4707, 0.4771], ["O", 0.1757, 0.746, 0.8062], ["Ti", 0.0083, 0.8921, 0.4993], ["O", 0.5439, 0.3537, 0.6047], ["O", 0.5496, 0.5991, 0.7575], ["O", 0.957, 0.7051, 0.7393], ["O", 0.0, 0.062, 0.5078], ["O", 0.2585, 0.8478, 0.4002], ["O", 0.5597, 0.6241, 0.4172], ["O", 0.9333, 0.3675, 0.3713], ["O", 0.4765, 0.8351, 0.3605], ["Al", 0.8272, 0.1162, 0.6556], ["O", 0.9114, 0.4464, 0.5535], ["O", 0.0506, 0.3245, 0.453], ["O", 0.6903, 0.3279, 0.6792], ["O", 0.2746, 0.0534, 0.6064], ["O", 0.8866, 0.3612, 0.2742], ["O", 0.6828, 0.454, 0.7697], ["O", 0.5597, 0.5095, 0.8605], ["Al", 0.4919, 0.7237, 0.7719], ["Ti", 0.7722, 0.0036, 0.7548], ["O", 0.9848, 0.6903, 0.4806], ["O", 0.6866, 0.3872, 0.3647], ["Ti", 0.037, 0.4652, 0.6807], ["O", 0.4526, 0.1111, 0.3538], ["O", 0.2692, 0.7878, 0.6212], ["O", 0.9353, 0.2882, 0.6327], ["Ti", 0.5657, 0.0356, 0.3615], ["O", 0.8262, 0.3874, 0.4589], ["Al", 0.8421, 0.7238, 0.6105], ["Ti", 0.5229, 0.2851, 0.3222], ["O", 0.5974, 0.2772, 0.2635], ["O", 0.515, 0.16, 0.4825], ["Al", 0.139, 0.7472, 0.7436], ["Ti", 0.0349, 0.1293, 0.3751], ["O", 0.9043, 0.6594, 0.3768], ["Ti", 0.1481, 0.2549, 0.4921], ["O", 0.6223, 0.8892, 0.7927], ["O", 0.8839, 0.152, 0.7921], ["O", 0.1724, 0.1563, 0.4309], ["Ti", 0.6416, 0.8638, 0.5713], ["O", 0.5893, 0.7894, 0.889], ["Al", 0.5389, 0.4611, 0.7986], ["O", 0.485, 0.7599, 0.7055], ["O", 0.7888, 0.8345, 0.7319], ["O", 0.97, 0.8487, 0.6524], ["Al", 0.3618, 0.8112, 0.5644], ["O", 0.4627, 0.5569, 0.6561], ["Ti", 0.2048, 0.6187, 0.8402], ["Ti", 0.7445, 0.3963, 0.612], ["O", 0.7708, 0.0263, 0.5994], ["O", 0.4013, 0.2122, 0.6904], ["Ti", 0.6216, 0.6666, 0.6929], ["O", 0.1659, 0.3349, 0.3629], ["Ti", 0.5661, 0.1448, 0.7046], ["O", 0.0181, 0.9652, 0.357], ["O", 0.46, 0.314, 0.4263], ["O", 0.3064, 0.4343, 0.4645], ["Al", 0.7177, 0.216, 0.2587], ["O", 0.1942, 0.4985, 0.6363], ["O", 0.9221, 0.5217, 0.6521], ["Ti", 0.8965, 0.5225, 0.338], ["Al", 0.9858, 0.3361, 0.7822], ["O", 0.1237, 0.0739, 0.7447], ["O", 0.2953, 0.2173, 0.515], ["O", 0.5387, 0.5772, 0.5274], ["O", 0.2776, 0.6741, 0.9042], ["O", 0.0587, 0.4402, 0.8341], ["O", 0.3468, 0.6249, 0.8064], ["Al", 0.2856, 0.9386, 0.6507], ["Al", 0.5366, 0.7074, 0.3614], ["O", 0.8313, 0.5732, 0.2834], ["O", 0.4659, 0.0972, 0.7633], ["O", 0.8715, 0.8571, 0.4487], ["O", 0.6859, 0.7395, 0.6121], ["O", 0.2648, 0.7415, 0.5112], ["O", 0.5237, 0.9551, 0.5493], ["O", 0.0905, 0.3441, 0.7285], ["Ti", 0.5365, 0.5231, 0.5902], ["Al", 0.0938, 0.1945, 0.7094], ["Ti", 0.173, 0.7573, 0.4604], ["Ti", 0.3481, 0.6722, 0.6563], ["O", 0.4883, 0.6077, 0.3014], ["Al", 0.2014, 0.4565, 0.4174], ["Al", 0.8357, 0.0058, 0.4761], ["O", 0.7014, 0.2328, 0.5768], ["O", 0.6939, 0.8717, 0.5089], ["O", 0.922, 0.0657, 0.6946], ["O", 0.1955, 0.9449, 0.4814], ["Ti", 0.0104, 0.3373, 0.3127], ["O", 0.1848, 0.641, 0.7053], ["O", 0.3953, 0.3366, 0.315], ["O", 0.7989, 0.1554, 0.5026], ["O", 0.9205, 0.4264, 0.7419], ["O", 0.0711, 0.2991, 0.5519], ["O", 0.7083, 0.0897, 0.7065], ["O", 0.7236, 0.136, 0.2035], ["O", 0.3428, 0.3847, 0.5857], ["O", 0.6679, 0.0905, 0.3079], ["O", 0.2042, 0.9093, 0.7109], ["Ti", 0.8654, 0.805, 0.3807], ["O", 0.8772, 0.0908, 0.4152], ["O", 0.7215, 0.7994, 0.3503], ["Ti", 0.3264, 0.1409, 0.7528], ["O", 0.6799, 0.1601, 0.4127], ["Al", 0.8691, 0.2587, 0.4303], ["H", 0.7337, 0.0556, 0.2094], ["H", 0.5625, 0.6049, 0.2832], ["H", 0.8117, 0.5156, 0.2536], ["H", 0.2149, 0.4903, 0.2457], ["H", 0.3789, 0.7155, 0.9062], ["H", 0.5665, 0.5965, 0.8712], ["H", 0.6703, 0.8303, 0.9108], ["H", 0.6175, 0.8481, 0.8587]]}, "structure_after_r2scan": {"lattice_angstrom": [[11.0, 0.0, 0.0], [-5.5, 9.526, 0.0], [0.0, 0.0, 26.385]], "sites_fractional": [["Mo", 0.0893, 0.6461, 0.0627], ["S", 0.756, 0.3129, 0.0035], ["S", 0.7559, 0.314, 0.1216], ["Mo", 0.2562, 0.9796, 0.063], ["S", 0.9231, 0.6463, 0.0034], ["S", 0.9226, 0.646, 0.1219], ["Mo", 0.0895, 0.1459, 0.0623], ["S", 0.756, 0.8125, 0.0038], ["S", 0.7562, 0.8132, 0.1219], ["Mo", 0.2554, 0.4788, 0.0627], ["S", 0.9225, 0.1464, 0.0033], ["S", 0.9239, 0.146, 0.1213], ["Mo", 0.4217, 0.812, 0.0622], ["S", 0.0889, 0.4791, 0.0036], ["S", 0.0891, 0.4792, 0.1221], ["Mo", 0.4229, 0.313, 0.0629], ["S", 0.0898, 0.9791, 0.0034], ["S", 0.0893, 0.9797, 0.1219], ["Mo", 0.5891, 0.6457, 0.063], ["S", 0.2565, 0.313, 0.0034], ["S", 0.2556, 0.3122, 0.1219], ["Mo", 0.7558, 0.9797, 0.0626], ["S", 0.4224, 0.6446, 0.0038], ["S", 0.422, 0.6459, 0.1219], ["Mo", 0.5893, 0.1463, 0.0628], ["S", 0.2552, 0.8133, 0.0036], ["S", 0.2561, 0.8125, 0.1219], ["Mo", 0.7559, 0.4798, 0.0625], ["S", 0.4227, 0.1463, 0.0037], ["S", 0.4231, 0.1464, 0.1222], ["Mo", 0.9232, 0.8129, 0.0627], ["S", 0.589, 0.4795, 0.0035], ["S", 0.5896, 0.4794, 0.1221], ["Mo", 0.9225, 0.3127, 0.0629], ["S", 0.589, 0.9797, 0.0033], ["S", 0.5871, 0.9775, 0.121], ["O", 0.1239, 0.6166, 0.3225], ["Ti", 0.2777, 0.7116, 0.3617], ["Ti", 0.8696, 0.5299, 0.5039], ["O", 0.7366, 0.5822, 0.675], ["O", 0.3572, 0.5819, 0.3662], ["Al", 0.1925, 0.35, 0.6048], ["Ti", 0.6585, 0.3202, 0.4301], ["O", 0.4639, 0.7274, 0.5902], ["O", 0.2161, 0.4331, 0.2706], ["Al", 0.3452, 0.4534, 0.3171], ["Ti", 0.3469, 0.1512, 0.4575], ["Ti", 0.9924, 0.8791, 0.7132], ["O", 0.1885, 0.606, 0.4214], ["O", 0.7858, 0.5646, 0.5738], ["Ti", 0.527, 0.5028, 0.4606], ["O", 0.9765, 0.1634, 0.3123], ["O", 0.197, 0.2304, 0.6487], ["Al", 0.6414, 0.1259, 0.5212], ["Ti", 0.8207, 0.503, 0.7223], ["Al", 0.9166, 0.2815, 0.5581], ["Ti", 0.3679, 0.2322, 0.6232], ["O", 0.9648, 0.8323, 0.5521], ["O", 0.4007, 0.2987, 0.784], ["O", 0.4869, 0.0232, 0.6564], ["O", 0.6928, 0.4784, 0.4752], ["O", 0.1896, 0.7452, 0.8042], ["Ti", 0.0336, 0.903, 0.4937], ["O", 0.5625, 0.3586, 0.6034], ["O", 0.5635, 0.5987, 0.7558], ["O", 0.9722, 0.703, 0.7365], ["O", 0.0236, 0.0718, 0.5034], ["O", 0.2759, 0.8522, 0.3959], ["O", 0.582, 0.6319, 0.4151], ["O", 0.9571, 0.3757, 0.3684], ["O", 0.4988, 0.8415, 0.3602], ["Al", 0.8441, 0.1161, 0.6532], ["O", 0.9347, 0.4535, 0.5509], ["O", 0.0745, 0.3319, 0.45], ["O", 0.7055, 0.3263, 0.6779], ["O", 0.2933, 0.0557, 0.6044], ["O", 0.9041, 0.3691, 0.2735], ["O", 0.6981, 0.451, 0.7703], ["O", 0.5784, 0.514, 0.8586], ["Al", 0.5058, 0.7229, 0.7712], ["Ti", 0.7887, 0.0022, 0.753], ["O", 0.0081, 0.6975, 0.478], ["O", 0.7095, 0.3947, 0.3629], ["Ti", 0.0544, 0.4643, 0.679], ["O", 0.4757, 0.123, 0.3575], ["O", 0.2875, 0.7891, 0.6186], ["O", 0.955, 0.2871, 0.6296], ["Ti", 0.5858, 0.0422, 0.362], ["O", 0.8513, 0.3956, 0.4559], ["Al", 0.8636, 0.736, 0.603], ["Ti", 0.5446, 0.292, 0.3213], ["O", 0.6138, 0.2784, 0.2628], ["O", 0.5396, 0.1689, 0.4803], ["Al", 0.1545, 0.7458, 0.7416], ["Ti", 0.0563, 0.136, 0.3718], ["O", 0.9263, 0.665, 0.3746], ["Ti", 0.1727, 0.2642, 0.49], ["O", 0.6409, 0.8877, 0.791], ["O", 0.9014, 0.1508, 0.7894], ["O", 0.1961, 0.1636, 0.4272], ["Ti", 0.6578, 0.863, 0.5677], ["O", 0.5784, 0.7767, 0.8934], ["Al", 0.5545, 0.4625, 0.7974], ["O", 0.4957, 0.76, 0.7051], ["O", 0.8048, 0.832, 0.7288], ["O", 0.984, 0.8428, 0.6495], ["Al", 0.3813, 0.815, 0.562], ["O", 0.4784, 0.562, 0.6537], ["Ti", 0.2176, 0.6188, 0.8397], ["Ti", 0.7626, 0.4016, 0.6109], ["O", 0.784, 0.021, 0.5982], ["O", 0.4173, 0.2124, 0.6889], ["Ti", 0.6404, 0.6672, 0.692], ["O", 0.1865, 0.3413, 0.3595], ["Ti", 0.5827, 0.1437, 0.7029], ["O", 0.0421, 0.9733, 0.3532], ["O", 0.4844, 0.3249, 0.4243], ["O", 0.3293, 0.4409, 0.4614], ["Al", 0.7369, 0.2208, 0.2579], ["O", 0.2111, 0.499, 0.6343], ["O", 0.9366, 0.5187, 0.6505], ["Ti", 0.9178, 0.5278, 0.335], ["Al", 0.0024, 0.3351, 0.7803], ["O", 0.1402, 0.0718, 0.7418], ["O", 0.3176, 0.2232, 0.5113], ["O", 0.5576, 0.5818, 0.5261], ["O", 0.2737, 0.6719, 0.9047], ["O", 0.0742, 0.4402, 0.8316], ["O", 0.3633, 0.6265, 0.8072], ["Al", 0.3027, 0.9388, 0.6485], ["Al", 0.5581, 0.7134, 0.3586], ["O", 0.8557, 0.583, 0.2806], ["O", 0.4821, 0.0967, 0.7613], ["O", 0.8962, 0.865, 0.4444], ["O", 0.7038, 0.7395, 0.6101], ["O", 0.2869, 0.7476, 0.5081], ["O", 0.5437, 0.9585, 0.5464], ["O", 0.1066, 0.3426, 0.7263], ["Ti", 0.5529, 0.5261, 0.589], ["Al", 0.1094, 0.1925, 0.7072], ["Ti", 0.1948, 0.7622, 0.4569], ["Ti", 0.3665, 0.6723, 0.6541], ["O", 0.5094, 0.6166, 0.2982], ["Al", 0.2245, 0.4628, 0.414], ["Al", 0.8573, 0.0154, 0.4739], ["O", 0.7222, 0.2392, 0.5751], ["O", 0.716, 0.8773, 0.5054], ["O", 0.9382, 0.0643, 0.692], ["O", 0.2189, 0.9524, 0.4767], ["Ti", 0.0313, 0.3431, 0.309], ["O", 0.199, 0.639, 0.7033], ["O", 0.4173, 0.3445, 0.3144], ["O", 0.8211, 0.1618, 0.5016], ["O", 0.9346, 0.4222, 0.7397], ["O", 0.0931, 0.3057, 0.5491], ["O", 0.725, 0.0887, 0.7042], ["O", 0.7512, 0.1378, 0.2054], ["O", 0.3598, 0.3855, 0.5839], ["O", 0.6862, 0.0979, 0.3083], ["O", 0.2204, 0.9072, 0.7083], ["Ti", 0.8896, 0.8121, 0.3764], ["O", 0.8999, 0.0989, 0.4128], ["O", 0.7433, 0.8051, 0.3475], ["Ti", 0.3433, 0.1414, 0.7517], ["O", 0.7048, 0.168, 0.4116], ["Al", 0.8941, 0.2677, 0.4269], ["H", 0.7379, 0.0457, 0.2111], ["H", 0.5823, 0.6183, 0.2775], ["H", 0.8446, 0.5341, 0.249], ["H", 0.2334, 0.4797, 0.2383], ["H", 0.3744, 0.7146, 0.9101], ["H", 0.5658, 0.5882, 0.8722], ["H", 0.6479, 0.812, 0.9201], ["H", 0.6174, 0.8455, 0.8663]]}, "definitions": "The barrier for holes is the channel's valence edge less the insulator's, and that for electrons is the insulator's conduction edge less the channel's. By our own rule, the glass's valence edge passes over one filled level for every 20 anions, which in oxides usually puts it 0.2 to 0.7 eV under the highest, and with nitrogen can put it further. Its conduction edge passes over up to as many empty levels that are spread over fewer than ten atoms.", "run_times": ["r²SCAN and HSE06 on the channel in our DFT code, 2 runs (3 to 12 atoms): 8 to 30 s each on 16 vCPUs (AMD EPYC, Intel Xeon).", "melt, quench and vibrations of the glass with PET-MAD, 6 runs (112 atoms): 2,667 to 2,996 s each on 4 vCPUs (AMD EPYC).", "r²SCAN relaxation of the glass in our DFT code, 6 runs (112 atoms): 187 to 575 s each on 16 vCPUs (AMD EPYC, Intel Xeon).", "levels of the glass in our DFT code, once with HSE06 and twice with dielectric-dependent PBE0, 6 runs (112 atoms): 313 to 1,207 s each on 16 vCPUs (AMD EPYC, Intel Xeon).", "melt and quench of the film with PET-MAD, 16 runs (138 atoms): 1,746 to 2,521 s each on 4 vCPUs (AMD EPYC).", "relaxation of the sheet on the film with PET-MAD and D3, 16 runs (174 atoms): 382 to 803 s each on 4 vCPUs (AMD EPYC).", "r²SCAN+rVV10 relaxation of the stack in our DFT code, 16 runs (174 atoms): 87 to 188 s each on 16 vCPUs (AMD EPYC, Intel Xeon)."]}